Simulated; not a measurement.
{"series": "dissociative adsorption, as the cover of the other sites changes (reaction: SiHCl₃(g) → SiCl₃* + H*; crystal: Si; face: (001)-2×1 with rebonded SB steps; at two neighbouring rebonded atoms at a step's foot (bare Si and bare Si))", "what_changes": "the cover of the other sites", "about": "These values are gathered from the members' own records, and the series may have further members that aren't given here. A pair of members is compared in the methods that have both. The methods disagree on it if two put it in opposite orders, each by more than any stated margin, and it's otherwise too close to tell if one is within that margin. Signs are counted likewise. A percentage is null where the mean size is within the margin. Agreement between methods doesn't show that they're right.", "quantities": [{"quantity": "the barrier from the lowest earlier minimum on the surface to the saddle, in eV", "methods_and_checks": ["Plane-wave PAW DFT on slabs in the DFT code, with no zero-point terms. A learned potential proposed the structures, r²SCAN+rVV10 converged them, and any other method is a single point on those. This sort of step missed our check against measurements. Against 3 measured activation energies of hydrides' and HCl's sticking on Si(001) and Ge(001), with zero-point terms added and the lowest of our mechanisms for each, r²SCAN+rVV10 was off by 0.33 eV on average (98% of their mean size), and too low in each. On the same structures the error was 0.26 eV (77%) in HSE06-D3(BJ), 0.21 eV (62%) in rev-vdW-DF2, 0.19 eV (57%) in RPBE. An apparent activation energy of sticking is only a rough measure of the saddle's energy from the gas. RPBE has no dispersion term, so can put a state that dispersion binds, as it does a large adsorbed molecule, far too high. The methods' agreement is therefore also counted without it."], "members": [{"member": "H", "r²SCAN+rVV10": 0.07, "HSE06-D3(BJ)": 0.03, "rev-vdW-DF2": -0.07, "RPBE": 0.04}, {"member": "none", "note": "Its own record lists a doubt.", "r²SCAN+rVV10": 0.09, "HSE06-D3(BJ)": 0.13, "rev-vdW-DF2": 0.1, "RPBE": 0.17}], "agreement": {"margin": 0.03, "all methods but RPBE": {"on_each_member's_sign": {"agree": 1, "disagree": 1}, "on_each_pair's_order": {"agree": 0, "disagree": 0, "too_close_to_tell": 1}}, "all methods": {"on_each_member's_sign": {"agree": 1, "disagree": 1}, "on_each_pair's_order": {"agree": 0, "disagree": 0, "too_close_to_tell": 1}}, "HSE06-D3(BJ) against r²SCAN+rVV10": {"on_each_member's_sign": {"agree": 1, "disagree": 0, "too_close_to_tell": 1}, "on_each_pair's_order": {"agree": 0, "disagree": 0, "too_close_to_tell": 1}, "mean_difference": 0.0, "mean_absolute_difference_as_percent_of_the_mean_size": 50.0, "mean_absolute_difference_in_changes_between_members_as_percent_of_their_mean_size": null}, "rev-vdW-DF2 against r²SCAN+rVV10": {"on_each_member's_sign": {"agree": 1, "disagree": 1}, "on_each_pair's_order": {"agree": 0, "disagree": 0, "too_close_to_tell": 1}, "mean_difference": -0.065, "mean_absolute_difference_as_percent_of_the_mean_size": 93.8, "mean_absolute_difference_in_changes_between_members_as_percent_of_their_mean_size": null}, "RPBE against r²SCAN+rVV10": {"on_each_member's_sign": {"agree": 2, "disagree": 0}, "on_each_pair's_order": {"agree": 0, "disagree": 0, "too_close_to_tell": 1}, "mean_difference": 0.025, "mean_absolute_difference_as_percent_of_the_mean_size": 68.8, "mean_absolute_difference_in_changes_between_members_as_percent_of_their_mean_size": null}}}, {"quantity": "the largest rise on the whole way from the reactants to the products, any desorption included, in eV", "methods_and_checks": ["Plane-wave PAW DFT on slabs in the DFT code, with no zero-point terms. A learned potential proposed the structures, r²SCAN+rVV10 converged them, and any other method is a single point on those. This sort of step missed our check against measurements. Against 3 measured activation energies of hydrides' and HCl's sticking on Si(001) and Ge(001), with zero-point terms added and the lowest of our mechanisms for each, r²SCAN+rVV10 was off by 0.33 eV on average (98% of their mean size), and too low in each. On the same structures the error was 0.26 eV (77%) in HSE06-D3(BJ), 0.21 eV (62%) in rev-vdW-DF2, 0.19 eV (57%) in RPBE. An apparent activation energy of sticking is only a rough measure of the saddle's energy from the gas. RPBE has no dispersion term, so can put a state that dispersion binds, as it does a large adsorbed molecule, far too high. The methods' agreement is therefore also counted without it."], "members": [{"member": "H", "r²SCAN+rVV10": 0.07, "HSE06-D3(BJ)": 0.03, "rev-vdW-DF2": 0.0, "RPBE": 0.22}, {"member": "none", "note": "Its own record lists a doubt.", "r²SCAN+rVV10": 0.09, "HSE06-D3(BJ)": 0.13, "rev-vdW-DF2": 0.1, "RPBE": 0.39}], "agreement": {"margin": 0.03, "all methods but RPBE": {"on_each_member's_sign": {"agree": 1, "disagree": 0, "too_close_to_tell": 1}, "on_each_pair's_order": {"agree": 0, "disagree": 0, "too_close_to_tell": 1}}, "all methods": {"on_each_member's_sign": {"agree": 1, "disagree": 0, "too_close_to_tell": 1}, "on_each_pair's_order": {"agree": 0, "disagree": 0, "too_close_to_tell": 1}}, "HSE06-D3(BJ) against r²SCAN+rVV10": {"on_each_member's_sign": {"agree": 1, "disagree": 0, "too_close_to_tell": 1}, "on_each_pair's_order": {"agree": 0, "disagree": 0, "too_close_to_tell": 1}, "mean_difference": 0.0, "mean_absolute_difference_as_percent_of_the_mean_size": 50.0, "mean_absolute_difference_in_changes_between_members_as_percent_of_their_mean_size": null}, "rev-vdW-DF2 against r²SCAN+rVV10": {"on_each_member's_sign": {"agree": 1, "disagree": 0, "too_close_to_tell": 1}, "on_each_pair's_order": {"agree": 0, "disagree": 0, "too_close_to_tell": 1}, "mean_difference": -0.03, "mean_absolute_difference_as_percent_of_the_mean_size": 50.0, "mean_absolute_difference_in_changes_between_members_as_percent_of_their_mean_size": null}, "RPBE against r²SCAN+rVV10": {"on_each_member's_sign": {"agree": 2, "disagree": 0}, "on_each_pair's_order": {"agree": 0, "disagree": 0, "too_close_to_tell": 1}, "mean_difference": 0.225, "mean_absolute_difference_as_percent_of_the_mean_size": 281.3, "mean_absolute_difference_in_changes_between_members_as_percent_of_their_mean_size": null}}}, {"quantity": "the saddle's energy from the gas, in eV", "methods_and_checks": ["Plane-wave PAW DFT on slabs in the DFT code, with no zero-point terms. A learned potential proposed the structures, r²SCAN+rVV10 converged them, and any other method is a single point on those. This sort of step missed our check against measurements. Against 3 measured activation energies of hydrides' and HCl's sticking on Si(001) and Ge(001), with zero-point terms added and the lowest of our mechanisms for each, r²SCAN+rVV10 was off by 0.33 eV on average (98% of their mean size), and too low in each. On the same structures the error was 0.26 eV (77%) in HSE06-D3(BJ), 0.21 eV (62%) in rev-vdW-DF2, 0.19 eV (57%) in RPBE. An apparent activation energy of sticking is only a rough measure of the saddle's energy from the gas. RPBE has no dispersion term, so can put a state that dispersion binds, as it does a large adsorbed molecule, far too high. The methods' agreement is therefore also counted without it."], "members": [{"member": "H", "r²SCAN+rVV10": -0.28, "HSE06-D3(BJ)": -0.51, "rev-vdW-DF2": -0.48, "RPBE": 0.22}, {"member": "none", "note": "Its own record lists a doubt.", "r²SCAN+rVV10": -0.38, "HSE06-D3(BJ)": -0.53, "rev-vdW-DF2": -0.37, "RPBE": 0.39}], "agreement": {"margin": 0.03, "all methods but RPBE": {"on_each_member's_sign": {"agree": 2, "disagree": 0}, "on_each_pair's_order": {"agree": 0, "disagree": 1}}, "all methods": {"on_each_member's_sign": {"agree": 0, "disagree": 2}, "on_each_pair's_order": {"agree": 0, "disagree": 1}}, "HSE06-D3(BJ) against r²SCAN+rVV10": {"on_each_member's_sign": {"agree": 2, "disagree": 0}, "on_each_pair's_order": {"agree": 0, "disagree": 0, "too_close_to_tell": 1}, "mean_difference": -0.19, "mean_absolute_difference_as_percent_of_the_mean_size": 57.6, "mean_absolute_difference_in_changes_between_members_as_percent_of_their_mean_size": 80.0}, "rev-vdW-DF2 against r²SCAN+rVV10": {"on_each_member's_sign": {"agree": 2, "disagree": 0}, "on_each_pair's_order": {"agree": 0, "disagree": 1}, "mean_difference": -0.095, "mean_absolute_difference_as_percent_of_the_mean_size": 31.8, "mean_absolute_difference_in_changes_between_members_as_percent_of_their_mean_size": 210.0}, "RPBE against r²SCAN+rVV10": {"on_each_member's_sign": {"agree": 0, "disagree": 2}, "on_each_pair's_order": {"agree": 0, "disagree": 1}, "mean_difference": 0.635, "mean_absolute_difference_as_percent_of_the_mean_size": 192.4, "mean_absolute_difference_in_changes_between_members_as_percent_of_their_mean_size": 270.0}}}, {"quantity": "the adsorption energy, in eV", "methods_and_checks": ["Plane-wave PAW DFT on slabs in the DFT code, with no zero-point terms. A learned potential proposed the structures, r²SCAN+rVV10 converged them, and any other method is a single point on those. This sort of step missed our check against measurements. Against 3 measured activation energies of hydrides' and HCl's sticking on Si(001) and Ge(001), with zero-point terms added and the lowest of our mechanisms for each, r²SCAN+rVV10 was off by 0.33 eV on average (98% of their mean size), and too low in each. On the same structures the error was 0.26 eV (77%) in HSE06-D3(BJ), 0.21 eV (62%) in rev-vdW-DF2, 0.19 eV (57%) in RPBE. An apparent activation energy of sticking is only a rough measure of the saddle's energy from the gas. RPBE has no dispersion term, so can put a state that dispersion binds, as it does a large adsorbed molecule, far too high. The methods' agreement is therefore also counted without it."], "members": [{"member": "H", "r²SCAN+rVV10": -0.36, "HSE06-D3(BJ)": -0.55, "rev-vdW-DF2": -0.41, "RPBE": 0.18}, {"member": "none", "note": "Its own record lists a doubt.", "r²SCAN+rVV10": -0.47, "HSE06-D3(BJ)": -0.66, "rev-vdW-DF2": -0.47, "RPBE": 0.22}], "agreement": {"margin": 0.03, "all methods but RPBE": {"on_each_member's_sign": {"agree": 2, "disagree": 0}, "on_each_pair's_order": {"agree": 1, "disagree": 0}}, "all methods": {"on_each_member's_sign": {"agree": 0, "disagree": 2}, "on_each_pair's_order": {"agree": 0, "disagree": 1}}, "HSE06-D3(BJ) against r²SCAN+rVV10": {"on_each_member's_sign": {"agree": 2, "disagree": 0}, "on_each_pair's_order": {"agree": 1, "disagree": 0}, "mean_difference": -0.19, "mean_absolute_difference_as_percent_of_the_mean_size": 45.8, "mean_absolute_difference_in_changes_between_members_as_percent_of_their_mean_size": 0.0}, "rev-vdW-DF2 against r²SCAN+rVV10": {"on_each_member's_sign": {"agree": 2, "disagree": 0}, "on_each_pair's_order": {"agree": 1, "disagree": 0}, "mean_difference": -0.025, "mean_absolute_difference_as_percent_of_the_mean_size": 6.0, "mean_absolute_difference_in_changes_between_members_as_percent_of_their_mean_size": 45.5}, "RPBE against r²SCAN+rVV10": {"on_each_member's_sign": {"agree": 0, "disagree": 2}, "on_each_pair's_order": {"agree": 0, "disagree": 1}, "mean_difference": 0.615, "mean_absolute_difference_as_percent_of_the_mean_size": 148.2, "mean_absolute_difference_in_changes_between_members_as_percent_of_their_mean_size": 136.4}}}, {"quantity": "the reaction energy, in eV", "methods_and_checks": ["Plane-wave PAW DFT on slabs in the DFT code, with no zero-point terms. A learned potential proposed the structures, r²SCAN+rVV10 converged them, and any other method is a single point on those. This sort of step missed our check against measurements. Against 3 measured activation energies of hydrides' and HCl's sticking on Si(001) and Ge(001), with zero-point terms added and the lowest of our mechanisms for each, r²SCAN+rVV10 was off by 0.33 eV on average (98% of their mean size), and too low in each. On the same structures the error was 0.26 eV (77%) in HSE06-D3(BJ), 0.21 eV (62%) in rev-vdW-DF2, 0.19 eV (57%) in RPBE. An apparent activation energy of sticking is only a rough measure of the saddle's energy from the gas. RPBE has no dispersion term, so can put a state that dispersion binds, as it does a large adsorbed molecule, far too high. The methods' agreement is therefore also counted without it."], "members": [{"member": "H", "r²SCAN+rVV10": -2.72, "HSE06-D3(BJ)": -2.94, "rev-vdW-DF2": -2.73, "RPBE": -1.96}, {"member": "none", "note": "Its own record lists a doubt.", "r²SCAN+rVV10": -2.69, "HSE06-D3(BJ)": -2.85, "rev-vdW-DF2": -2.42, "RPBE": -1.67}], "agreement": {"margin": 0.03, "all methods but RPBE": {"on_each_member's_sign": {"agree": 2, "disagree": 0}, "on_each_pair's_order": {"agree": 0, "disagree": 0, "too_close_to_tell": 1}}, "all methods": {"on_each_member's_sign": {"agree": 2, "disagree": 0}, "on_each_pair's_order": {"agree": 0, "disagree": 0, "too_close_to_tell": 1}}, "HSE06-D3(BJ) against r²SCAN+rVV10": {"on_each_member's_sign": {"agree": 2, "disagree": 0}, "on_each_pair's_order": {"agree": 0, "disagree": 0, "too_close_to_tell": 1}, "mean_difference": -0.19, "mean_absolute_difference_as_percent_of_the_mean_size": 7.0, "mean_absolute_difference_in_changes_between_members_as_percent_of_their_mean_size": 200.0}, "rev-vdW-DF2 against r²SCAN+rVV10": {"on_each_member's_sign": {"agree": 2, "disagree": 0}, "on_each_pair's_order": {"agree": 0, "disagree": 0, "too_close_to_tell": 1}, "mean_difference": 0.13, "mean_absolute_difference_as_percent_of_the_mean_size": 5.2, "mean_absolute_difference_in_changes_between_members_as_percent_of_their_mean_size": 933.3}, "RPBE against r²SCAN+rVV10": {"on_each_member's_sign": {"agree": 2, "disagree": 0}, "on_each_pair's_order": {"agree": 0, "disagree": 0, "too_close_to_tell": 1}, "mean_difference": 0.89, "mean_absolute_difference_as_percent_of_the_mean_size": 32.9, "mean_absolute_difference_in_changes_between_members_as_percent_of_their_mean_size": 866.7}}}]}